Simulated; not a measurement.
{"formula": "InGaO3", "space_group": "P6_3/mmc", "property": "core-level shift in X-ray photoemission", "of": {"line": "In 3d", "reference": "indium, in space group 139"}, "method": {"name": "r²SCAN without spin–orbit coupling, with a core electron taken out of one atom in a supercell of 90 atoms, and the valence electrons relaxed (ΔSCF). Our own script subtracts the reference crystal's result", "program": "VASP 6.6.1, with our DFT code and pydefect 0.10.1 for a charged supercell's images", "known_error": "In our tests on 16 lines of oxides with a gap, 11 shifts were 0.4 to 1.5 eV above the measured ones, by 1.1 on average, and the others, which were Ti's and those of the narrow-gap Bi₂O₂Se, were up to 0.8 below them."}, "notes": ["The hole leaves the supercell charged. The screening part includes a correction of +0.48 eV for its periodic images, with the electrons' permittivity of 4.1 that our DFT code gives in r²SCAN.", "Counted from the valence band's top, as the known error's measurements of such crystals are too, a shift tells as much of that top as of the atom's charge. Counted from the Fermi level, as most spectra are, the line would lie higher by up to that top's real distance from the conduction band. The top is r²SCAN's, whose error differs between kinds of state, so a small shift between two crystals with unlike tops may be the functional's.", "A positive shift is a higher binding energy than the reference's. The initial-state part is from the level's depth in the ground state, and the screening part is positive where the hole is screened less well than in the reference. Satellites, vibrations and surfaces are left out.", "The level's depth is from the crystal's own cell, and the screening part from two runs of the supercell with the same settings, with the hole and without. There the hole's atom is a species of its own, and the others may have softer PAW files.", "The reference was calculated at its measured structure.", "The remaining notes are on the crystal's structure and ground state.", "The gap of an oxide of Zn, Cd, In or tetravalent Sn in r²SCAN is often half the real one."], "values": {"binding_energy_from_the_valence_band_top_eV": 442.46, "binding_energy_shift_eV": -1.44, "initial_state_part_eV": -3.21, "screening_part_eV": 1.77, "counted_from": "the valence band's top", "reference_counted_from": "the Fermi level"}, "structure": {"cell": {"a": 3.321, "c": 12.045}, "sites": [["In", "2a", 0, 0, 0], ["Ga", "2c", "1/3", "2/3", 0.25], ["O", "2b", 0, 0, 0.25], ["O", "4f", "1/3", "2/3", 0.0875]], "relaxed_in": "r²SCAN", "starting_structure": "a measured one from the Crystallography Open Database"}, "ground_state": {"method": "r²SCAN", "program": "our DFT code", "energy_above_hull_meV_per_atom": 0, "magnetic_order": "none"}, "run_times": {"this_property": ["Our DFT code, r²SCAN DFPT permittivity and Born charges with their ground state (10 atoms, 243 k-points, 243-point k-mesh for the density and further k-points of its own for the field's response): 17 s on 16 vCPUs (AMD EPYC).", "pydefect, image-charge correction: 2 s on 4 vCPUs (AMD EPYC).", "Its runs, timed or not, include those on its reference."]}}